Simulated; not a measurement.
{"formula": "NaYAs2O7", "space_group": "C2", "property": "electric field gradients and quadrupole couplings", "method": {"name": "r²SCAN", "program": "dft", "known_error": "In our tests on 74 crystals, 83 quadrupole couplings of various elements lay typically 10% from the measured ones, and within 25% four times in five, though small ones can be far off."}, "notes": ["The gradients are for atoms at rest. Vzz is the tensor's principal value of largest size. A coupling is the size of eQVzz/h, for the isotope's tabulated quadrupole moment Q (Stone, IAEA, INDC(NDS)-0833, 2021). A site's number counts its element's sites in the structure's order.", "The remaining notes are on the crystal's structure and ground state.", "The gap in r²SCAN is typically 20 to 30% too narrow, by our tests."], "values": {"sites": {"Na": {"Vzz_1e21_V_per_m2": 1.52, "asymmetry": 0.43, "isotope": "23Na", "quadrupole_coupling_size_MHz": 3.82, "highest_NQR_line_MHz": 1.97}, "Y": {"Vzz_1e21_V_per_m2": 2.61, "asymmetry": 0.11}, "As": {"Vzz_1e21_V_per_m2": 13.2, "asymmetry": 0.1, "Vzz_axis": "towards a neighbouring O", "isotope": "75As", "quadrupole_coupling_size_MHz": 99.3, "highest_NQR_line_MHz": 49.7}, "O1": {"Vzz_1e21_V_per_m2": 15.4, "asymmetry": 0.46, "isotope": "17O", "quadrupole_coupling_size_MHz": 9.52, "highest_NQR_line_MHz": 2.75}, "O2": {"Vzz_1e21_V_per_m2": 13.6, "asymmetry": 0.09, "isotope": "17O", "quadrupole_coupling_size_MHz": 8.41, "highest_NQR_line_MHz": 2.52}, "O3": {"Vzz_1e21_V_per_m2": 13.2, "asymmetry": 0.19, "isotope": "17O", "quadrupole_coupling_size_MHz": 8.2, "highest_NQR_line_MHz": 2.44}, "O4": {"Vzz_1e21_V_per_m2": 13.5, "asymmetry": 0.1, "isotope": "17O", "quadrupole_coupling_size_MHz": 8.34, "highest_NQR_line_MHz": 2.5}}}, "structure": {"cell": {"a": 7.121, "b": 9.165, "c": 4.966, "beta": 102.15}, "sites": [["Na", "2a", 0, 0, 0], ["Y", "2a", 0, 0.6153, 0], ["As", "4c", 0.2125, 0.2879, 0.4149], ["O", "2b", 0, 0.2235, 0.5], ["O", "4c", 0.1287, 0.7994, 0.2869], ["O", "4c", 0.179, 0.4473, 0.2518], ["O", "4c", 0.2466, 0.6521, 0.79]], "relaxed_in": "r²SCAN", "starting_structure": "a calculated one from the Open Quantum Materials Database"}, "ground_state": {"method": "r²SCAN", "program": "dft", "energy_above_hull_meV_per_atom": 18, "magnetic_order": "none"}, "notes_on_the_results": {"notes": ["Among the atoms of As, Vzz lies along 2 different directions.", "By Löwdin's projections, As's p orbital along the axis of Vzz holds 0.66 electrons, and the two across it 0.66 each on average. These counts move charge from anions to cations, so they compare only between sites with like neighbours, and to about 0.03 electron. In our tests an imbalance of under 0.2 electron followed the gradient poorly."]}, "run_times": {"this_property": ["r²SCAN single point with electric field gradients (11 atoms, 256 k-points): 24 s on 4 vCPUs (Intel Xeon).", "r²SCAN single point (11 atoms, 256 k-points): 26 s on 4 vCPUs (Intel Xeon).", "Together these used 3.3 vCPU-minutes."]}}